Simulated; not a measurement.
{"formula": "Cs3(B12H12)Cl", "space_group": "R-3m", "property": "infrared spectrum", "method": {"name": "r²SCAN, from the harmonic vibrations at Γ and the Born charges", "program": "dft", "known_error": "In our tests of r²SCAN on 200 measured infrared and Raman lines of 41 crystals, half of the frequencies were within 1.6% and nine in ten within 7%, soft ones worst, but no intensity was compared with a measurement."}, "notes": ["By symmetry, the optical modes are 8A1g + 12Eg, seen in Raman spectra alone; 10A2u + 15Eu, seen in infrared spectra alone; and 5A1u + 4A2g, seen in neither.", "Only a few kinds of bond are examined in naming a mode's motion, so it may also stretch others.", "The lines are at their harmonic, transverse frequencies. Stability away from Γ wasn't calculated. Intensities are areas, averaged over directions and for a mole of the formula as it's written. A relative one has the largest as 100, and is null where symmetry forbids the line. Brackets give the direction of the field that is absorbed. Only the main shares of the kinetic energy are given.", "Harmonic stretches of bonds to H lie several per cent above the real ones.", "The remaining notes are on the crystal's structure and ground state.", "The gap in r²SCAN is typically 20 to 30% too narrow, by our tests."], "structure": {"cell": {"a": 10.387, "c": 11.784}, "sites": [["Cs", "9d", 0.5, 0, 0.5], ["B", "18h", 0.0569, 0.9431, 0.3862], ["B", "18h", 0.0922, 0.9078, 0.5271], ["H", "18h", 0.0976, 0.9024, 0.306], ["H", "18h", 0.1575, 0.8425, 0.5473], ["Cl", "3a", 0, 0, 0]], "relaxed_in": "r²SCAN", "starting_structure": "a calculated one from the Materials Project"}, "values": {"infrared_active_lines": 25, "strongest_line_cm-1": 2548, "its_intensity_km_per_mol": 1996, "total_intensity_km_per_mol": 5039, "highest_polar_longitudinal_frequency_cm-1": 2597, "lines": [{"frequency_cm-1": 47, "symmetry": "Eu (⊥ c)", "relative_intensity": 0, "raman_active": false, "kinetic_energy": "Cs 94%"}, {"frequency_cm-1": 48, "symmetry": "A1u", "relative_intensity": null, "raman_active": false, "kinetic_energy": "Cs 100%"}, {"frequency_cm-1": 49, "symmetry": "A2u (∥ c)", "relative_intensity": 0, "raman_active": false, "kinetic_energy": "Cs 80%, B 16%"}, {"frequency_cm-1": 54, "symmetry": "Eu (⊥ c)", "relative_intensity": 0, "raman_active": false, "kinetic_energy": "Cs 98%"}, {"frequency_cm-1": 84, "symmetry": "A2u (∥ c)", "relative_intensity": 7, "raman_active": false, "kinetic_energy": "Cs 34%, B 31%, Cl 31%"}, {"frequency_cm-1": 86, "symmetry": "A2u (∥ c)", "relative_intensity": 0, "raman_active": false, "kinetic_energy": "Cl 60%, B 22%, Cs 17%"}, {"frequency_cm-1": 89, "symmetry": "Eu (⊥ c)", "relative_intensity": 14, "raman_active": false, "kinetic_energy": "B 44%, Cs 32%, Cl 21%"}, {"frequency_cm-1": 92, "symmetry": "Eu (⊥ c)", "relative_intensity": 0, "raman_active": false, "kinetic_energy": "Cl 70%, B 22%"}, {"frequency_cm-1": 130, "symmetry": "Eg", "relative_intensity": null, "raman_active": true, "kinetic_energy": "B 80%, H 20%", "motion": "turns B₁₂H₁₂ groups"}, {"frequency_cm-1": 137, "symmetry": "A2g", "relative_intensity": null, "raman_active": false, "kinetic_energy": "B 82%, H 18%", "motion": "turns B₁₂H₁₂ groups"}, {"frequency_cm-1": 547, "symmetry": "Eu (⊥ c)", "relative_intensity": 0, "raman_active": false, "kinetic_energy": "B 86%", "motion": "stretches B–B antisymmetrically"}, {"frequency_cm-1": 554, "symmetry": "Eu (⊥ c)", "relative_intensity": 0, "raman_active": false, "kinetic_energy": "B 87%", "motion": "stretches B–B antisymmetrically"}, {"frequency_cm-1": 559, "symmetry": "A1u", "relative_intensity": null, "raman_active": false, "kinetic_energy": "B 88%", "motion": "stretches B–B antisymmetrically"}, {"frequency_cm-1": 590, "symmetry": "A1g", "relative_intensity": null, "raman_active": true, "kinetic_energy": "B 89%", "motion": "stretches B–B antisymmetrically"}, {"frequency_cm-1": 594, "symmetry": "Eg", "relative_intensity": null, "raman_active": true, "kinetic_energy": "B 89%", "motion": "stretches B–B antisymmetrically"}, {"frequency_cm-1": 598, "symmetry": "Eg", "relative_intensity": null, "raman_active": true, "kinetic_energy": "B 91%", "motion": "stretches B–B antisymmetrically"}, {"frequency_cm-1": 689, "symmetry": "A1g", "relative_intensity": null, "raman_active": true, "kinetic_energy": "B 69%, H 31%", "motion": "stretches B–B antisymmetrically"}, {"frequency_cm-1": 690, "symmetry": "Eg", "relative_intensity": null, "raman_active": true, "kinetic_energy": "B 72%, H 28%", "motion": "stretches B–B antisymmetrically"}, {"frequency_cm-1": 705, "symmetry": "A2g", "relative_intensity": null, "raman_active": false, "kinetic_energy": "B 75%, H 25%", "motion": "stretches B–B antisymmetrically"}, {"frequency_cm-1": 721, "symmetry": "A2u (∥ c)", "relative_intensity": 2, "raman_active": false, "kinetic_energy": "B 52%, H 48%"}, {"frequency_cm-1": 736, "symmetry": "Eu (⊥ c)", "relative_intensity": 2, "raman_active": false, "kinetic_energy": "B 55%, H 45%", "motion": "stretches B–B"}, {"frequency_cm-1": 760, "symmetry": "A2u (∥ c)", "relative_intensity": 0, "raman_active": false, "kinetic_energy": "H 59%, B 41%", "motion": "bends B₁₂H₁₂ groups"}, {"frequency_cm-1": 765, "symmetry": "A1g", "relative_intensity": null, "raman_active": true, "kinetic_energy": "B 89%", "motion": "stretches B–B symmetrically"}, {"frequency_cm-1": 772, "symmetry": "Eu (⊥ c)", "relative_intensity": 0, "raman_active": false, "kinetic_energy": "B 84%, H 16%", "motion": "stretches B–B"}, {"frequency_cm-1": 773, "symmetry": "A2u (∥ c)", "relative_intensity": 0, "raman_active": false, "kinetic_energy": "B 91%", "motion": "stretches B–B"}, {"frequency_cm-1": 781, "symmetry": "A1u", "relative_intensity": null, "raman_active": false, "kinetic_energy": "B 60%, H 40%", "motion": "stretches B–B antisymmetrically"}, {"frequency_cm-1": 782, "symmetry": "Eu (⊥ c)", "relative_intensity": 0, "raman_active": false, "kinetic_energy": "B 58%, H 42%", "motion": "stretches B–B antisymmetrically"}, {"frequency_cm-1": 782, "symmetry": "A1g", "relative_intensity": null, "raman_active": true, "kinetic_energy": "H 62%, B 38%", "motion": "bends B₁₂H₁₂ groups"}, {"frequency_cm-1": 785, "symmetry": "Eg", "relative_intensity": null, "raman_active": true, "kinetic_energy": "H 61%, B 39%", "motion": "bends B₁₂H₁₂ groups"}, {"frequency_cm-1": 804, "symmetry": "Eg", "relative_intensity": null, "raman_active": true, "kinetic_energy": "H 57%, B 43%", "motion": "bends B₁₂H₁₂ groups"}, {"frequency_cm-1": 876, "symmetry": "A2u (∥ c)", "relative_intensity": 0, "raman_active": false, "kinetic_energy": "B 61%, H 39%", "motion": "stretches B–B antisymmetrically"}, {"frequency_cm-1": 895, "symmetry": "Eu (⊥ c)", "relative_intensity": 0, "raman_active": false, "kinetic_energy": "B 52%, H 48%"}, {"frequency_cm-1": 903, "symmetry": "A1u", "relative_intensity": null, "raman_active": false, "kinetic_energy": "H 60%, B 40%", "motion": "bends B₁₂H₁₂ groups"}, {"frequency_cm-1": 949, "symmetry": "A1g", "relative_intensity": null, "raman_active": true, "kinetic_energy": "H 69%, B 31%", "motion": "bends B₁₂H₁₂ groups"}, {"frequency_cm-1": 951, "symmetry": "Eu (⊥ c)", "relative_intensity": 0, "raman_active": false, "kinetic_energy": "H 85%", "motion": "bends B₁₂H₁₂ groups"}, {"frequency_cm-1": 954, "symmetry": "Eg", "relative_intensity": null, "raman_active": true, "kinetic_energy": "H 64%, B 36%", "motion": "bends B₁₂H₁₂ groups"}, {"frequency_cm-1": 962, "symmetry": "A1g", "relative_intensity": null, "raman_active": true, "kinetic_energy": "B 65%, H 35%", "motion": "stretches B–B"}, {"frequency_cm-1": 963, "symmetry": "Eg", "relative_intensity": null, "raman_active": true, "kinetic_energy": "H 53%, B 47%", "motion": "bends B₁₂H₁₂ groups"}, {"frequency_cm-1": 976, "symmetry": "Eg", "relative_intensity": null, "raman_active": true, "kinetic_energy": "B 51%, H 49%"}, {"frequency_cm-1": 979, "symmetry": "Eu (⊥ c)", "relative_intensity": 0, "raman_active": false, "kinetic_energy": "H 87%", "motion": "bends B₁₂H₁₂ groups"}, {"frequency_cm-1": 983, "symmetry": "A2g", "relative_intensity": null, "raman_active": false, "kinetic_energy": "H 76%, B 24%", "motion": "bends B₁₂H₁₂ groups"}, {"frequency_cm-1": 992, "symmetry": "Eg", "relative_intensity": null, "raman_active": true, "kinetic_energy": "H 66%, B 34%", "motion": "bends B₁₂H₁₂ groups"}, {"frequency_cm-1": 1000, "symmetry": "A1u", "relative_intensity": null, "raman_active": false, "kinetic_energy": "H 88%", "motion": "bends B₁₂H₁₂ groups"}, {"frequency_cm-1": 1000, "symmetry": "A2g", "relative_intensity": null, "raman_active": false, "kinetic_energy": "H 81%, B 19%", "motion": "bends B₁₂H₁₂ groups"}, {"frequency_cm-1": 1074, "symmetry": "A2u (∥ c)", "relative_intensity": 4, "raman_active": false, "kinetic_energy": "H 54%, B 46%"}, {"frequency_cm-1": 1096, "symmetry": "Eu (⊥ c)", "relative_intensity": 8, "raman_active": false, "kinetic_energy": "H 59%, B 41%", "motion": "bends B₁₂H₁₂ groups"}, {"frequency_cm-1": 2539, "symmetry": "A2u (∥ c)", "relative_intensity": 0, "raman_active": false, "kinetic_energy": "H 91%", "motion": "stretches B–H"}, {"frequency_cm-1": 2543, "symmetry": "Eg", "relative_intensity": null, "raman_active": true, "kinetic_energy": "H 91%", "motion": "stretches B–H"}, {"frequency_cm-1": 2548, "symmetry": "Eu (⊥ c)", "relative_intensity": 100, "raman_active": false, "kinetic_energy": "H 91%", "motion": "stretches B–H"}, {"frequency_cm-1": 2554, "symmetry": "A1g", "relative_intensity": null, "raman_active": true, "kinetic_energy": "H 91%", "motion": "stretches B–H"}, {"frequency_cm-1": 2577, "symmetry": "Eu (⊥ c)", "relative_intensity": 44, "raman_active": false, "kinetic_energy": "H 91%", "motion": "stretches B–H"}, {"frequency_cm-1": 2584, "symmetry": "A2u (∥ c)", "relative_intensity": 70, "raman_active": false, "kinetic_energy": "H 91%", "motion": "stretches B–H"}, {"frequency_cm-1": 2586, "symmetry": "Eg", "relative_intensity": null, "raman_active": true, "kinetic_energy": "H 91%", "motion": "stretches B–H"}, {"frequency_cm-1": 2606, "symmetry": "A1g", "relative_intensity": null, "raman_active": true, "kinetic_energy": "H 91%", "motion": "stretches B–H"}]}, "ground_state": {"method": "r²SCAN", "program": "dft", "energy_above_hull_meV_per_atom": 0, "magnetic_order": "none"}, "notes_on_the_results": {"notes": ["The Born charges, as means over directions and each element's atoms, are 1.37 for Cs, 0.05 for B, −0.28 for H and −1.35 for Cl. A line's dipole needn't follow from the mean Born charges, since their principal values run from −0.15 to 0.40 for B and from −0.63 to −0.10 for H."]}, "run_times": {"this_property": ["r²SCAN DFPT Γ-point phonons, permittivity and Born charges with their ground state (28 atoms, 32 k-points, further k-points of its own for the field's response): 31 s on 16 vCPUs (AMD EPYC)."]}}